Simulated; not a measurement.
{"formula": "Ba2RuO3", "space_group": "Immm", "property": "effective masses", "method": {"name": "r²SCAN without spin–orbit coupling or phonons, as the bare bands' conductivity masses, averaged over each edge's carriers at 300 K", "program": "The DFT code and BoltzTraP2 26.3.1", "known_error": "We have no test on magnets or on bands as narrow as its holes', whose masses depend strongly on the functional, and whose real carriers often hop as small polarons."}, "notes": ["A carrier's mass is the harmonic mean over directions.", "The distance to the next band is the least at one k-point, among the states within 0.1 eV of the edge.", "The masses are averaged over magnetic domains.", "The moments are held in their order, which a real crystal may have lost at 300 K. Another order, even of nearly the same energy, can halve or double a heavy mass.", "The remaining notes are on the crystal's structure and ground state.", "r²SCAN can choose the wrong magnetic order, or give one to a crystal that really has none."], "caution": "Some of these results are doubtful; see the notes after them.", "structure": {"cell": {"a": 3.923, "b": 4.001, "c": 13.444}, "sites": [["Ba", "4i", 0, 0, 0.3534], ["Ru", "2a", 0, 0, 0], ["O", "2b", 0, 0.5, 0.5], ["O", "4i", 0, 0, 0.1542]], "relaxed_in": "r²SCAN", "starting_structure": "a calculated one from the Open Quantum Materials Database"}, "values": {"electron_mass_mₑ": 1.2, "electron_masses_by_direction_mₑ": {"along a": 0.67, "along b": 1.0, "along c": 28}, "electron_density_of_states_mass_mₑ": 2.6, "effective_density_of_conduction_states_at_300_K_per_cm3": 1e+20, "distance_to_the_next_conduction_band_of_its_spin_eV": 0.57, "hole_mass_mₑ": 3.1, "hole_masses_by_direction_mₑ": {"along a": 2.1, "along b": 3.1, "along c": 6.2}, "hole_density_of_states_mass_mₑ": 3.1, "effective_density_of_valence_states_at_300_K_per_cm3": 1.4e+20, "distance_to_the_next_valence_band_of_its_spin_eV": 0.66}, "ground_state": {"method": "r²SCAN", "program": "dft", "energy_above_hull_meV_per_atom": 87, "magnetic_order": "antiferromagnetic"}, "notes_on_the_results": {"notes": ["HSE06 puts a band edge in another valley, so the masses may differ from these.", "The gap of these bands, 0.15 eV, is well under HSE06's, 1.25, but HSE06 can overstate the gaps of such compounds, so either may be the nearer.", "The real crystal may be a metal, without these band edges.", "The magnetic cell is twice as large as the crystal's primitive cell. That folds the bands, so the next band can be the same one, brought from another wavevector.", "The remaining notes are on the crystal's structure and ground state.", "In its magnetic order, a distortion strains the crystal by up to 1.4% and shifts atoms by up to 0.05 Å, which is averaged out in the structure that is given.", "Without a U, the gap in r²SCAN of a compound with moments on an open d shell can be several times too narrow.", "The ground state leaves out spin–orbit coupling, which is strong on Ru, and can change or remove the moments, and with them the order and any gap."]}, "run_times": {"this_property": ["r²SCAN single point with band energies, 5 runs (12 atoms, 240 k-points, spin-polarised): from 24 s (bands at 69 k-points) to 48 s (bands at 300 k-points) on 16 vCPUs (AMD EPYC), summing to 2.7 min.", "BoltzTraP2, band interpolation and Boltzmann transport (12 atoms, 8 bands, 589 irreducible k-points): 7 s on 4 vCPUs (AMD EPYC).", "Together these used 44 vCPU-minutes."]}}